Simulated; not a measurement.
{"formula": "Na3Ga(SO4)3", "space_group": "R-3", "property": "spin–orbit splittings at the band edges", "method": {"name": "r²SCAN with spin–orbit coupling", "program": "dft", "known_error": "In our tests on 11 semiconductors with no atom heavier than tellurium, r²SCAN's split-off energies were typically 5% under the measured ones (in Carrier and Wei, arXiv:cond-mat/0403409), while its gaps are usually too narrow, and its spin splittings have had only one test against measurement (Sakano et al., arXiv:1205.3005)."}, "notes": ["The bands, and so the gap, were made self-consistent with spin–orbit coupling, with no atom moved.", "The crystal has an inversion, which with time reversal keeps every level twofold, so no band's spins are split.", "Coordinates of k are in the reciprocal axes of the conventional cell.", "The remaining notes are on the crystal's structure and ground state.", "The gap in r²SCAN is typically 20 to 30% too narrow, by our tests."], "values": {"r²SCAN_gap_without_the_coupling_eV": 5.72, "r²SCAN_gap_with_the_coupling_eV": 5.72, "valence_top_at": "zone-boundary point k = (0, 1, 0.5)", "conduction_bottom_at": "Γ", "valence_spin_splitting_meV": 0, "valence_spin_splitting_coefficient_α_eV_Å": 0, "conduction_spin_splitting_meV": 0, "conduction_spin_splitting_coefficient_α_eV_Å": 0}, "structure": {"cell": {"a": 13.329, "c": 9.012}, "sites": [["Na", "18f", 0.0262, 0.4414, 0.3235], ["Ga", "3a", 0, 0, 0], ["Ga", "3b", 0, 0, 0.5], ["S", "18f", 0.0216, 0.1839, 0.2416], ["O", "18f", 0.019, 0.8856, 0.6166], ["O", "18f", 0.0301, 0.7416, 0.7584], ["O", "18f", 0.0359, 0.8986, 0.8846], ["O", "18f", 0.0889, 0.5688, 0.8944]], "relaxed_in": "r²SCAN", "starting_structure": "a guess, made by putting other elements into another crystal's structure, and relaxing or resizing it with learned potentials"}, "ground_state": {"method": "r²SCAN", "program": "dft", "energy_above_hull_meV_per_atom": 0, "magnetic_order": "none"}, "notes_on_the_results": {"notes": ["Without the coupling, neither edge is a threefold level that lies clear of the other bands, so no split-off energy is given."]}, "run_times": {"this_property": ["r²SCAN+SOC single point with band energies (38 atoms, 3×3×3 k-mesh, with a search for the band edges over many further k-points): 20 s on 16 vCPUs (AMD EPYC)."]}}